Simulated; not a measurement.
{"formula": "C26H32N2NiO2S4", "space_group": "P-1", "property": "Bader charges", "method": {"name": "r²SCAN+rVV10, with Bader's analysis of the density", "program": "our DFT code", "known_error": "In our tests on over 100 crystals, our DFT code's and VASP's mean charges of an element differed by 0.01 e in the median, and by about 0.3 e at most, in perchlorates, where our DFT code's match a calculation with all the electrons."}, "notes": ["Sites are numbered by element in the order of the structure's list, and are given only where an element's atoms differ by 0.05 e or more.", "A Bader charge is not an oxidation state: in a salt it's usually smaller, and in an alloy it also counts how the atoms share the space.", "Our own script averages the atoms' charges, and gives any maximum of the density on a bond between two like atoms of a non-metal or metalloid to those atoms."], "caution": "The crystal's structure or ground state is in some doubt; see the notes after the results.", "structure": {"cell": {"a": 6.296, "b": 7.533, "c": 14.443, "alpha": 94.76, "beta": 97.59, "gamma": 108.23}, "sites": [["N", "2i", 0.3157, 0.2022, 0.7633], ["H", "2i", -0.0144, 0.7358, 0.4826], ["H", "2i", -0.0165, 0.3219, 0.6835], ["H", "2i", 0.0029, 0.2726, 0.859], ["H", "2i", 0.0708, 0.9609, 0.6283], ["H", "2i", 0.1625, 0.5362, 0.6541], ["H", "2i", 0.1977, 0.4511, 0.9447], ["H", "2i", 0.2586, 0.0706, 0.3181], ["H", "2i", 0.2766, 0.6037, 0.437], ["H", "2i", 0.3266, 0.6452, 0.8202], ["H", "2i", 0.3194, 0.2736, 0.6268], ["H", "2i", 0.3421, 0.1875, 0.9076], ["H", "2i", 0.3452, 0.3015, 0.4612], ["H", "2i", 0.3518, 0.8057, 0.2418], ["H", "2i", 0.4741, 0.0199, 0.8143], ["H", "2i", 0.5035, 0.4529, 0.7146], ["H", "2i", 0.5209, 0.4016, 0.879], ["Ni", "1a", 0, 0, 0], ["C", "2i", -0.0064, 0.7255, 0.8718], ["C", "2i", 0.151, 0.7767, 0.5265], ["C", "2i", 0.1496, 0.4317, 0.7029], ["C", "2i", 0.169, 0.3829, 0.8723], ["C", "2i", 0.1726, 0.5224, 0.8025], ["C", "2i", 0.1985, 0.9036, 0.6082], ["C", "2i", 0.3141, 0.7022, 0.5009], ["C", "2i", 0.3347, 0.3423, 0.6981], ["C", "2i", 0.3508, 0.2934, 0.8597], ["C", "2i", 0.425, 0.1144, 0.3617], ["C", "2i", 0.412, 0.9608, 0.6645], ["C", "2i", 0.4738, 0.2438, 0.4424], ["C", "2i", 0.4722, 0.0982, 0.7536], ["O", "2i", 0.0209, 0.407, 0.195], ["S", "2i", 0.2232, 0.1876, 0.1219], ["S", "2i", 0.215, 0.8339, 0.9607]], "relaxed_in": "r²SCAN+rVV10", "starting_structure": "a measured one from the Crystallography Open Database"}, "values": {"mean_charges_e": {"N": -1.09, "H": 0.03, "Ni": 0.58, "C": 0.11, "O": -1.14, "S": 0.01}, "charges_of_unlike_sites_e": {"H1": 0.03, "H2": 0.02, "H3": 0.02, "H4": 0.06, "H5": 0.04, "H6": 0.03, "H7": 0.05, "H8": 0.04, "H9": 0.06, "H10": 0.02, "H11": 0.03, "H12": 0.03, "H13": 0.0, "H14": 0.03, "H15": 0.0, "H16": 0.0, "C1": 0.22, "C2": -0.04, "C3": 0.02, "C4": 0.01, "C5": 0.37, "C6": -0.05, "C7": -0.04, "C8": 0.34, "C9": 0.35, "C10": -0.04, "C11": -0.03, "C12": -0.04, "C13": 0.37}, "mean_basin_volumes_Å3": {"N": 11.7, "H": 6.7, "Ni": 13.0, "C": 9.5, "O": 14.9, "S": 27.0}}, "ground_state": {"method": "r²SCAN+rVV10", "program": "our DFT code", "energy_above_hull_meV_per_atom": 169, "magnetic_order": "none"}, "notes_on_the_results": {"notes": ["The remaining notes are on the crystal's structure and ground state.", "Its volume ends 8% smaller than in the measured structure from which it began. The calculation leaves out thermal and zero-point expansion.", "In our tests on crystals of molecules, so narrow a gap in r²SCAN+rVV10 was typically 40 to 50% narrower than HSE06's."]}, "run_times": {"this_property": ["Our DFT code, r²SCAN+rVV10 single point with Bader charges (67 atoms, 72 k-points): 63 s on 16 vCPUs (Intel Xeon)."]}}